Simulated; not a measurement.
{"formula": "La2Si2O7", "space_group": "P-1", "property": "infrared spectrum", "method": {"name": "r²SCAN, from the harmonic vibrations at Γ and the Born charges", "program": "dft", "known_error": "In our tests of r²SCAN on 200 measured infrared and Raman lines of 41 crystals, half of the frequencies were within 1.6% and nine in ten within 7%, soft ones worst, but no intensity was compared with a measurement."}, "notes": ["By symmetry, the optical modes are 66Ag, seen in Raman spectra alone; and 63Au, seen in infrared spectra alone.", "The lines are at their harmonic, transverse frequencies. Stability away from Γ wasn't calculated. Only some are described one by one, mostly the strongest. Intensities are areas, averaged over directions and for a mole of the formula as it's written. A relative one has the largest as 100, and is null where symmetry forbids the line. Only the main shares of the kinetic energy are given. A line with no motion named may still stretch bonds.", "The remaining notes are on the crystal's structure and ground state.", "The gap in r²SCAN is typically 20 to 30% too narrow, by our tests."], "caution": "Some of these results are doubtful; see the notes after them.", "values": {"infrared_active_lines": 63, "strongest_line_cm-1": 938, "its_intensity_km_per_mol": 739, "total_intensity_km_per_mol": 8728, "highest_polar_longitudinal_frequency_cm-1": 1054, "lines": [{"frequency_cm-1": 50, "symmetry": "Ag", "relative_intensity": null, "raman_active": true, "kinetic_energy": "La 79%, O 16%"}, {"frequency_cm-1": 171, "symmetry": "Au", "relative_intensity": 44, "raman_active": false, "kinetic_energy": "O 51%, La 31%, Si 18%", "motion": "stretches La–O"}, {"frequency_cm-1": 483, "symmetry": "Au", "relative_intensity": 42, "raman_active": false, "kinetic_energy": "O 81%, Si 19%", "motion": "bends Si₂O₇ groups"}, {"frequency_cm-1": 870, "symmetry": "Au", "relative_intensity": 60, "raman_active": false, "kinetic_energy": "O 59%, Si 41%", "motion": "stretches Si–O antisymmetrically"}, {"frequency_cm-1": 885, "symmetry": "Au", "relative_intensity": 52, "raman_active": false, "kinetic_energy": "O 66%, Si 34%", "motion": "stretches Si–O"}, {"frequency_cm-1": 896, "symmetry": "Au", "relative_intensity": 53, "raman_active": false, "kinetic_energy": "O 69%, Si 30%", "motion": "stretches Si–O"}, {"frequency_cm-1": 938, "symmetry": "Au", "relative_intensity": 100, "raman_active": false, "kinetic_energy": "O 66%, Si 34%", "motion": "stretches Si–O antisymmetrically"}, {"frequency_cm-1": 974, "symmetry": "Au", "relative_intensity": 90, "raman_active": false, "kinetic_energy": "O 58%, Si 42%", "motion": "stretches Si–O antisymmetrically"}, {"frequency_cm-1": 985, "symmetry": "Au", "relative_intensity": 68, "raman_active": false, "kinetic_energy": "O 56%, Si 44%", "motion": "stretches Si–O antisymmetrically"}, {"frequency_cm-1": 1031, "symmetry": "Au", "relative_intensity": 10, "raman_active": false, "kinetic_energy": "O 60%, Si 40%", "motion": "stretches Si–O antisymmetrically"}], "all_absorbing_lines_cm-1": [57, 63, 72, 88, 103, 112, 119, 133, 147, 150, 156, 160, 171, 182, 185, 192, 208, 217, 221, 226, 228, 240, 245, 248, 254, 259, 283, 305, 317, 330, 343, 349, 373, 402, 428, 435, 450, 461, 464, 483, 488, 494, 501, 507, 540, 549, 560, 690, 697, 838, 850, 870, 885, 896, 903, 912, 938, 948, 962, 974, 985, 999, 1031], "their_relative_intensities": [1, 1, 1, 1, 2, 1, 4, 15, 6, 28, 11, 26, 44, 18, 9, 28, 23, 9, 20, 3, 9, 3, 8, 9, 11, 6, 7, 6, 3, 3, 4, 4, 5, 9, 9, 6, 14, 19, 11, 42, 6, 23, 17, 30, 8, 1, 3, 14, 17, 35, 38, 60, 52, 53, 24, 21, 100, 22, 11, 90, 68, 39, 10]}, "structure": {"cell": {"a": 6.821, "b": 6.875, "c": 12.517, "alpha": 82.84, "beta": 88.3, "gamma": 88.88}, "sites": [["La", "2i", 0.0809, 0.3337, 0.1558], ["La", "2i", 0.2377, 0.7152, 0.3518], ["La", "2i", 0.3226, 0.2631, 0.8615], ["La", "2i", 0.3693, 0.8672, 0.6394], ["Si", "2i", 0.1625, 0.8141, 0.0885], ["Si", "2i", 0.1634, 0.1942, 0.4118], ["Si", "2i", 0.2268, 0.3956, 0.6068], ["Si", "2i", 0.4301, 0.7844, 0.8962], ["O", "2i", 0.0037, 0.3266, 0.9517], ["O", "2i", 0.0183, 0.8663, 0.6546], ["O", "2i", 0.0608, 0.9815, 0.15], ["O", "2i", 0.0766, 0.4155, 0.7086], ["O", "2i", 0.0926, 0.2833, 0.5242], ["O", "2i", 0.2937, 0.6384, 0.8385], ["O", "2i", 0.2974, 0.3521, 0.3363], ["O", "2i", 0.2995, 0.9035, 0.9827], ["O", "2i", 0.3035, 0.5971, 0.5423], ["O", "2i", 0.3086, 0.6699, 0.1656], ["O", "2i", 0.3072, 0.0053, 0.447], ["O", "2i", 0.3804, 0.3151, 0.045], ["O", "2i", 0.4026, 0.2505, 0.6531], ["O", "2i", 0.4885, 0.9622, 0.804]], "relaxed_in": "r²SCAN", "starting_structure": "a measured one from the Crystallography Open Database"}, "ground_state": {"method": "r²SCAN", "program": "dft", "energy_above_hull_meV_per_atom": 0, "magnetic_order": "none"}, "notes_on_the_results": {"notes": ["The second strongest line, at 974 cm⁻¹, is 90% as strong as the strongest, so a small error could make them change places.", "The Born charges, as means over directions and each element's atoms, are 4.13 for La, 3.17 for Si and −2.09 for O."]}, "run_times": {"this_property": ["r²SCAN DFPT Γ-point phonons, permittivity and Born charges with their ground state (44 atoms, 16 k-points): 34 min on 16 vCPUs (AMD EPYC)."]}}